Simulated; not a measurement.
{"material": "amorphous Ge₄₅Te₅₅", "family": "infrared chalcogenide glasses", "design": {"base": "Ge", "second": "Te", "second_percent": 55, "third": null, "third_percent": 0, "fourth": null, "fourth_percent": 0}, "nominal_atomic_percent": {"Ge": 45.0, "Te": 55.0}, "method": "One cell of this glass, which learned potentials quenched from the melt and DFT then relaxed. One cell's values scatter about the glass's. The melts were cooled under a load, which was chosen to bring six trial glasses near their measured densities. So fast a quench leaves more disorder than a real glass has, and the composition may really crystallise or unmix. VASP then calculated the cells in r²SCAN+rVV10 at one k-point, without spin. A cell counts as relaxed if no force is over 0.15 eV/Å. A learned potential proposes how the ions follow a strain or a field, and directions in which it slides are pinned. That can leave one cell's modulus a fifth too high. The moduli are Voigt's averages, an upper bound. Neighbours are counted within 0.4 Å of the sum of their covalent radii but not across four-membered rings, and their means are over the atoms. The mean bond length averages each kind of bond's median. The formation energy is from the elements' crystals and molecules, whose runs had their own cutoff and k-meshes, with no correction. The electrons' responses are plain r²SCAN's. The spectrum is of independent electrons on a finer mesh, with the empty bands raised by HSE06's shift. Tauc's line is fitted where α is 100,000 to 400,000 per cm. The index is at 1550 nm, from that spectrum alone. The index leaves out the defects' absorption, below the Tauc gap or under 0.25 eV in r²SCAN. A nearly gapless cell's index can be a fifth from the others'.", "check_against_measurements": {"summary": "Against measurements on chalcogenide films and glasses, this method's mean error, and its root-mean-square error in a change, were: density 3% low and 4% (32 cases, and 1 with no value); Young's modulus 14% low and 20% (32 cases); index 7% high and 11% (18 cases); dielectric constant κ 4% high and 24% (8 cases, and 2 with no value); Tauc gap 22% low and 29% (27 cases). Over amorphous materials of all sorts, they were 1% high and 2% for 50 bond lengths, and 1% high and 13% for 53 coordination numbers. Between like materials the Tauc gap did no better than predicting no change. There were too few cases to judge dielectric constant κ. No formation energy or thermal conductivity was compared.", "properties": {"density": {"bar": "met", "least_change_taken_as_resolved": "10%"}, "Young's modulus": {"bar": "missed, with an error in a change of 20%, against a bar of 13% and 44% for predicting no change", "least_change_taken_as_resolved": "22%"}, "refractive index": {"bar": "missed, with an error in a change of 11%, against a bar of 3.5% and 22% for predicting no change", "least_change_taken_as_resolved": "13%"}, "mean bond length": {"bar": "missed, with an error in a change of 2.7% among films, against a bar of 2% and 22% for predicting no change", "least_change_taken_as_resolved": "4%"}, "mean coordination number": {"bar": "missed, with an error in a change of 13% (15% among films), against a bar of 10% and 69% for predicting no change", "least_change_taken_as_resolved": "17%"}}, "failed": {"Tauc gap, between like materials": "an error in a change of 29%, against a bar of 9% and 24% for predicting no change"}}, "atoms_in_the_cell": {"Ge": 45, "Te": 55}, "density_g_per_cm3": 5.513, "youngs_modulus_gpa": 25.762, "mean_coordination": 2.98, "mean_bond_length_angstrom": 2.747, "formation_energy_ev_per_atom": 0.064, "bulk_modulus_gpa": 19.288, "shear_modulus_gpa": 10.084, "failures": [], "structure_from_the_learned_potential": {"cubic_cell_side_angstrom": 14.494, "positions_angstrom": {"Ge": [[3.465, 10.597, 9.195], [6.314, 4.57, 0.259], [10.66, 7.173, 8.585], [0.112, 14.041, 12.202], [6.261, 4.607, 7.202], [8.229, 4.508, 3.963], [6.419, 1.218, 12.228], [12.516, 0.013, 1.661], [4.406, 7.068, 13.134], [3.325, 12.206, 5.724], [11.708, 6.312, 1.624], [10.454, 5.409, 12.185], [8.921, 12.701, 6.405], [14.467, 11.606, 9.588], [4.219, 0.897, 8.917], [13.869, 3.453, 6.555], [8.971, 12.383, 2.623], [11.406, 13.727, 10.324], [5.446, 12.566, 2.597], [12.616, 5.558, 8.971], [2.46, 9.191, 3.397], [11.118, 9.688, 8.731], [11.355, 1.736, 13.527], [13.523, 9.323, 1.142], [6.542, 1.206, 5.18], [11.266, 3.23, 2.717], [6.341, 12.369, 10.158], [2.757, 0.681, 0.967], [0.12, 8.915, 6.483], [8.396, 7.594, 14.261], [4.362, 4.577, 3.822], [2.858, 4.234, 8.026], [1.488, 6.636, 0.512], [8.671, 12.544, 0.044], [5.519, 11.081, 5.717], [7.876, 8.769, 10.576], [11.099, 9.515, 4.625], [6.382, 10.415, 11.874], [11.458, 2.293, 10.98], [4.383, 4.158, 11.145], [11.448, 10.626, 0.437], [7.822, 8.328, 6.656], [0.6, 5.655, 2.956], [8.523, 0.774, 8.815], [0.293, 1.463, 3.826]], "Te": [[8.945, 0.014, 4.205], [11.628, 12.001, 2.751], [12.95, 4.668, 11.522], [1.722, 9.511, 0.85], [1.933, 3.273, 2.694], [8.493, 13.683, 11.144], [1.1, 10.937, 4.827], [4.667, 6.622, 1.202], [6.505, 5.932, 12.158], [13.133, 2.829, 0.715], [2.147, 6.013, 12.414], [12.127, 1.127, 4.234], [0.685, 13.818, 2.33], [4.48, 14.027, 11.297], [10.319, 7.157, 5.958], [6.319, 2.92, 2.756], [4.552, 2.826, 13.678], [4.27, 2.974, 6.124], [4.004, 9.37, 11.956], [6.604, 14.315, 0.308], [3.893, 14.207, 4.126], [1.472, 1.476, 13.203], [12.293, 13.686, 13.406], [9.792, 4.932, 0.145], [4.983, 9.871, 3.325], [2.286, 6.902, 4.681], [1.201, 11.722, 12.03], [13.418, 8.311, 3.544], [10.878, 14.209, 7.711], [8.642, 10.519, 8.572], [0.606, 5.517, 7.655], [7.906, 6.679, 8.862], [10.065, 8.119, 12.069], [7.12, 10.217, 14.377], [2.248, 2.585, 9.956], [6.415, 6.356, 4.938], [8.308, 10.53, 4.444], [4.259, 6.143, 8.984], [10.124, 8.534, 1.707], [13.349, 7.193, 14.097], [1.144, 9.103, 9.049], [9.128, 3.726, 10.772], [11.677, 3.318, 7.947], [8.423, 3.0, 6.259], [9.6, 1.1, 0.889], [6.184, 2.719, 9.641], [13.957, 0.238, 9.806], [12.448, 10.786, 6.752], [6.608, 13.815, 7.401], [2.446, 12.931, 8.047], [4.866, 9.144, 7.346], [0.819, 1.29, 6.407], [4.141, 12.787, 0.226], [12.981, 4.771, 4.465], [11.999, 10.979, 10.819]]}}, "structure_relaxed_by_dft": {"cubic_cell_side_angstrom": 14.579, "positions_angstrom": {"Ge": [[3.497, 10.21, 8.895], [6.123, 4.576, 0.444], [10.885, 7.304, 8.665], [0.067, 14.034, 12.324], [6.397, 4.724, 7.119], [8.182, 4.689, 3.732], [6.508, 1.406, 12.182], [12.631, 14.48, 1.616], [4.455, 7.778, 13.378], [3.552, 12.192, 5.714], [11.374, 6.188, 1.816], [10.606, 5.352, 12.407], [8.999, 12.884, 6.477], [0.104, 11.616, 9.766], [4.212, 1.194, 9.068], [13.909, 3.435, 6.559], [8.838, 12.497, 2.629], [11.622, 13.916, 10.294], [5.482, 12.675, 2.548], [12.868, 5.653, 9.206], [2.45, 9.052, 3.393], [11.192, 9.84, 8.733], [11.299, 1.659, 13.526], [13.493, 9.099, 1.186], [6.623, 1.32, 5.222], [11.115, 2.988, 2.633], [6.563, 12.752, 10.069], [2.769, 0.637, 0.994], [0.131, 8.889, 6.557], [8.315, 7.532, 14.505], [4.301, 4.881, 3.817], [2.928, 4.382, 8.2], [1.774, 6.27, 0.558], [8.557, 12.46, 14.576], [5.562, 10.719, 5.481], [7.689, 8.2, 11.104], [11.259, 9.692, 4.664], [6.82, 10.593, 11.61], [11.629, 2.239, 11.003], [4.147, 4.465, 11.45], [11.389, 10.5, 0.532], [8.109, 8.561, 6.786], [0.46, 5.71, 3.02], [8.603, 1.088, 8.821], [0.295, 1.457, 3.781]], "Te": [[8.907, 0.152, 4.06], [11.547, 12.023, 2.769], [13.103, 4.546, 11.749], [1.635, 9.131, 0.846], [1.855, 3.337, 2.624], [8.646, 14.092, 11.156], [1.251, 10.91, 4.893], [4.518, 6.569, 1.393], [6.497, 6.184, 12.421], [13.064, 2.652, 0.694], [2.302, 6.424, 12.418], [12.25, 1.036, 4.216], [0.716, 13.831, 2.322], [4.573, 14.234, 11.318], [10.507, 7.301, 6.016], [6.264, 3.013, 2.703], [4.453, 2.867, 13.764], [4.251, 3.216, 6.183], [4.257, 9.855, 11.418], [6.592, 14.391, 0.205], [3.972, 14.294, 4.237], [1.389, 1.417, 13.351], [12.25, 13.677, 13.412], [9.572, 4.856, 0.189], [4.926, 9.879, 3.056], [2.219, 6.846, 4.883], [1.205, 11.734, 12.277], [13.482, 8.382, 3.704], [10.982, 14.356, 7.719], [8.758, 10.76, 8.498], [0.688, 5.538, 7.514], [8.204, 6.759, 8.91], [10.087, 8.033, 12.345], [6.926, 10.214, 14.285], [2.206, 2.829, 10.224], [6.402, 6.501, 4.868], [8.222, 10.618, 4.529], [4.259, 6.353, 9.243], [9.978, 8.566, 1.942], [13.182, 6.841, 14.488], [1.157, 8.97, 9.152], [9.376, 3.778, 10.764], [11.781, 3.482, 8.097], [8.511, 3.22, 6.035], [9.602, 1.023, 0.886], [6.207, 2.879, 9.723], [14.254, 0.087, 9.827], [12.663, 10.88, 6.796], [6.699, 14.142, 7.457], [3.005, 12.726, 8.208], [4.996, 8.783, 7.211], [0.881, 1.297, 6.364], [4.145, 12.859, 0.168], [12.927, 4.684, 4.447], [12.161, 11.03, 10.835]]}}, "run_times": ["melt and quench on a learned NEP in LAMMPS, and an anneal on PET-MAD-S 1.6, 6 runs (100 atoms): 1,172 to 1,862 s each on 4 vCPUs (AMD EPYC).", "r²SCAN+rVV10 relaxation in VASP, 6 runs (100 atoms): 394 to 1,189 s each on 16 vCPUs (AMD EPYC, Intel Xeon).", "a step, with no result, 4 runs: 51 to 94 s each on 16 vCPUs (AMD EPYC, Intel Xeon).", "r²SCAN+rVV10 elastic constants in VASP, 6 runs (100 atoms): 526 to 1,320 s each on 16 vCPUs (AMD EPYC, Intel Xeon).", "HSE06 levels in VASP, 4 runs (100 atoms): 149 to 230 s each on 16 vCPUs (AMD EPYC, Intel Xeon).", "r²SCAN optical spectrum in VASP, 4 runs (100 atoms): 399 to 765 s each on 16 vCPUs (AMD EPYC, Intel Xeon)."]}